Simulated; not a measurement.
{"formula": "Ca2LaPaBi4", "space_group": "P2/m", "property": "relaxed structure and formation energy", "method": {"name": "r²SCAN+rVV10", "program": "dft", "known_error": "On compounds of Pa to Cm in our tests, with or without rVV10, it missed over 50 measured formation enthalpies by 0.07 to 0.08 eV per atom and 147 volumes by 2.2% on average. Its competing phases and elements may have used any of our builds. Put on one zero, their energies agreed within 0.13 meV per atom in nine of ten, but about one magnetic run in fifty ended in another state."}, "notes": ["A learned potential took the relaxation's first steps, and DFT finished it. No distortion of lower symmetry was looked for, except any that an order of spins or orbitals brings, so the crystal may be unstable against one.", "The values with spin–orbit coupling rest on a further run, with no atom moved. All the others leave it out. With Pa to Cm we haven't tested the coupling's effect on the formation energy against measurement, and it can differ much between functionals and between programs.", "The hull is built from a list of measured and predicted phases of these elements, in the same method. Most of those were relaxed by a learned potential and then loosely by DFT, which in a few left the potential's cell as it was.", "In our tests the cohesive energies of Th to Cm missed by up to 1 eV per atom.", "Without spin–orbit coupling, which lowers free atoms of Tl, Pb, Bi and Po, the cohesive energy is too high.", "A label such as Ca1 counts that element's sites, in the structure's order.", "Our list of phases has no other structure of this formula, so none was compared.", "Few compounds of Pa have been made, so a missing competing phase is likelier than usual.", "Protactinium has no stable isotope, so this crystal is radioactive.", "Its two gaps alone don't show whether spin–orbit coupling has inverted the bands.", "Without spin–orbit coupling, the gap in r²SCAN+rVV10 of a compound of Pb, Bi or Po can be far wider than the real one, as it is in PbTe and Bi₂Te₃.", "With spin–orbit coupling a gap in r²SCAN+rVV10 is usually too narrow, unless the bands are inverted, so it needn't be nearer the real one than the gap without."], "caution": "Some of these results are doubtful; see the notes after them.", "values": {"formation_energy_eV_per_atom": -0.897, "energy_above_hull_meV_per_atom": 22, "cohesive_energy_eV_per_atom": 4.11, "band_gap_eV": 0.43, "gap_is_direct": false, "least_direct_gap_eV": 0.48, "density_g_per_cm3": 7.9, "volume_Å3_per_atom": 33.81, "magnetic_order": "none", "formation_energy_with_spin_orbit_eV_per_atom": -0.91, "band_gap_with_spin_orbit_eV": 0.14, "least_direct_gap_with_spin_orbit_eV": 0.15, "dimensions_of_bonding": 3, "is_polar": false, "nearest_neighbours_Å": {"Pa–Bi": 3.11, "Ca–Bi": 3.2, "La–Bi": 3.26}, "neighbours": {"Ca1": "6 Bi (4 at 3.32 and 2 at 3.35 Å) [octahedron]", "Ca2": "6 Bi (2 at 3.20 and 4 at 3.22 Å) [octahedron]", "La": "6 Bi at 3.26 Å [octahedron, angles 86 to 94°]", "Pa": "6 Bi (2 at 3.11 and 4 at 3.15 Å) [octahedron, angles 86 to 94°]", "Bi1": "1 Pa at 3.11 Å, 3 Ca (2 at 3.22 and 1 at 3.35 Å) and 2 La at 3.26 Å", "Bi2": "2 Pa at 3.15 Å, 3 Ca (1 at 3.20 and 2 at 3.32 Å) and 1 La at 3.26 Å"}, "lowest_mixture_of_other_formulas": [{"formula": "Ca2PaBi3", "space_group": "Fddd", "share_of_atoms": 0.75, "formation_energy_eV_per_atom": -0.79, "structure_is_from": "Alexandria"}, {"formula": "LaBi", "space_group": "Fm-3m", "share_of_atoms": 0.25, "formation_energy_eV_per_atom": -1.305, "structure_is_from": "the Materials Project"}], "energy_above_that_mixture_meV_per_atom": 22}, "structure": {"cell": {"a": 7.829, "b": 4.604, "c": 7.967, "beta": 109.65}, "sites": [["Ca", "1a", 0, 0, 0], ["Ca", "1f", 0, 0.5, 0.5], ["La", "1e", 0.5, 0.5, 0], ["Pa", "1g", 0.5, 0, 0.5], ["Bi", "2m", 0.2558, 0, 0.7373], ["Bi", "2n", 0.2613, 0.5, 0.2657]], "relaxed_in": "r²SCAN+rVV10", "before_relaxation": {"source": "a calculated one from the Alexandria database", "space_group": "P2/m", "cell": {"a": 7.888, "b": 4.643, "c": 8.04, "beta": 109.63}, "sites": [["Ca", "1a", 0, 0, 0], ["Ca", "1f", 0, 0.5, 0.5], ["La", "1e", 0.5, 0.5, 0], ["Pa", "1g", 0.5, 0, 0.5], ["Bi", "2m", 0.2572, 0, 0.738], ["Bi", "2n", 0.2625, 0.5, 0.266]]}}, "notes_on_the_results": {"notes": ["With a gap as narrow as this crystal's, r²SCAN+rVV10 can put the wrong valley lowest, as it does in Ge.", "The formation energy is relative to fcc Ca, double hcp La, tetragonal Pa and rhombohedral Bi.", "No moments survive from a start with parallel spins.", "The band gap is indirect, from the zone-boundary point k = (0.5, 0, −0.5) to Γ. The least direct gap lies at Γ. Here k is in the reciprocal axes of the conventional cell."]}, "run_times": {"relaxation_and_ground_state": ["The learned potential PET-MAD, first guess at the structure, which DFT may not use (8 atoms): 13 s on 4 vCPUs (Intel Xeon).", "r²SCAN+rVV10 single point, 3 runs (8 atoms): from 12 s (48 k-points) to 18 s (128 k-points) on 4 vCPUs (Intel Xeon), summing to 48 s.", "r²SCAN+rVV10 relaxation (8 atoms, 80 k-points, 5 steps): 10 s on 16 vCPUs (Intel Xeon).", "r²SCAN+rVV10 single point with band energies (8 atoms, 96 k-points, bands at 162 k-points): 11 s on 16 vCPUs (AMD EPYC).", "r²SCAN+rVV10 single point with band energies (8 atoms, 96 k-points, bands at 23 k-points): 23 s on 4 vCPUs (Intel Xeon).", "r²SCAN+rVV10+SOC single point with band energies, 2 runs (8 atoms, 48 k-points): 8 s (with a search for the band edges over many further k-points) and 18 s (bands at 12 k-points) on 16 vCPUs.", "Together these used 18 vCPU-minutes."]}}